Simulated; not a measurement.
{"formula": "UIrGa5", "space_group": "P4/mmm", "property": "plasma frequency and Fermi velocity", "method": {"name": "r²SCAN", "program": "The DFT code and BoltzTraP2 26.3.1", "known_error": "In our tests on 28 metals, its plasma frequencies missed the measured ones by 13% in the median and were mostly too high, most of all in the magnets Fe and FeSn, at 1.7 and 2.6 times the measured."}, "notes": ["BoltzTraP2 interpolated the bands from 528 irreducible k-points. The sums over the Fermi surface are at 300 K, without spin–orbit coupling. The plasma frequency is Drude's, unscreened. All electrons are taken to have one mean free path λ, which isn't calculated. Correlations that make electrons heavier are left out.", "In reality an actinide's 5f bands are much changed by spin–orbit coupling and by correlation, which are left out, so these figures are only a rough guide wherever those bands reach the Fermi level.", "These are the figures of the magnetic order that is given, and can change much with that order.", "The remaining notes are on the crystal's structure and ground state.", "A partly filled 5f shell has several states in r²SCAN, and a calculation can end in one that is up to 0.1 eV per atom above the lowest, with another gap and another ranking of the magnetic orders. In our tests, r²SCAN's volumes for metals with moments on uranium ran from 4% too small to 7% too large.", "DFT can miss strong correlation in the 5f bands of uranium, so the real states at the Fermi level may be quite different.", "r²SCAN can give a metal moments that are too large, or that the real one lacks, and can choose the wrong order."], "caution": "Some of these results are doubtful; see the notes after them.", "values": {"plasma_frequency_eV": 1.48, "rms_fermi_velocity_1e5_m_per_s": 3.11, "resistivity_times_mean_free_path_1e-16_ohm_m2": 76.4, "lowest_plasma_frequency_eV": 1.03, "highest_plasma_frequency_eV": 1.66, "resistivity_times_mean_free_path_along_best_axis_1e-16_ohm_m2": 63.9, "resistivity_times_mean_free_path_along_worst_axis_1e-16_ohm_m2": 125}, "structure": {"cell": {"a": 4.323, "c": 6.767}, "sites": [["U", "1a", 0, 0, 0], ["Ir", "1b", 0, 0, 0.5], ["Ga", "1c", 0.5, 0.5, 0], ["Ga", "4i", 0, 0.5, 0.3015]], "relaxed_in": "r²SCAN", "starting_structure": "a measured one from the Crystallography Open Database"}, "ground_state": {"method": "r²SCAN", "program": "dft", "energy_above_hull_meV_per_atom": 0, "magnetic_order": "antiferromagnetic"}, "notes_on_the_results": {"notes": ["The plasma frequency is 1.66 eV in the ab plane and 1.03 along c, with a root mean square of 1.48. On their own k-mesh, these sums have 0.16 states per eV and atom at the Fermi level.", "The resistivity times λ is 63.9 × 10⁻¹⁶ Ω m² in the ab plane and 125 along c, with a harmonic mean of 76.4.", "In this method it has few carriers, whose number rests on a slight overlap of the bands, so these figures are only rough.", "The remaining notes are on the crystal's structure and ground state.", "The ground state's moments on uranium are the spins alone, without the orbital moments that spin–orbit coupling brings. The real moments on uranium, and their order, may be quite different, and in many such metals they vanish."]}, "run_times": {"this_property": ["r²SCAN single point with band energies, 7 runs (14 atoms, 392 k-points, spin-polarised): from 46 s (bands at 38 k-points) to 2.2 min (bands at 320 k-points) on 16 vCPUs, summing to 9.6 min.", "BoltzTraP2, band interpolation and Boltzmann transport, 4 runs (14 atoms, 12 bands): from 3 s (38 irreducible k-points) to 7 s (528 irreducible k-points) on 4 vCPUs (AMD EPYC), summing to 18 s.", "Together these used 2.6 vCPU-hours."]}}